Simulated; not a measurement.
{"formula": "Zr6In2H", "space_group": "Fm-3m", "property": "Bader charges", "method": {"name": "r²SCAN, with Bader's analysis of the density", "program": "our DFT code", "known_error": "In our tests on over 100 crystals, our DFT code's and VASP's mean charges of an element differed by 0.01 e in the median, and by about 0.3 e at most, in perchlorates, where our DFT code's match a calculation with all the electrons."}, "notes": ["A Bader charge is not an oxidation state: in a salt it's usually smaller, and in an alloy it also counts how the atoms share the space.", "Our own script averages the atoms' charges, and gives any maximum of the density on a bond between two like atoms of a non-metal or metalloid to those atoms.", "Electrons between the atoms, as in an electride, count as an atom's unless the density has a maximum there."], "values": {"mean_charges_e": {"Zr": 0.62, "In": -1.47, "H": -0.81}, "mean_basin_volumes_Å3": {"Zr": 19.4, "In": 28.7, "H": 6.0}}, "structure": {"cell": {"a": 8.958}, "sites": [["Zr", "24e", 0.2505, 0, 0], ["In", "8c", 0.25, 0.25, 0.25], ["H", "4a", 0, 0, 0]], "relaxed_in": "r²SCAN", "starting_structure": "a calculated one from the Alexandria database"}, "ground_state": {"method": "r²SCAN", "program": "our DFT code", "energy_above_hull_meV_per_atom": 0, "magnetic_order": "none"}, "run_times": {"this_property": ["Our DFT code, r²SCAN single point with Bader charges (9 atoms, 8×8×8 k-mesh): 32 s on 4 vCPUs (Intel Xeon)."]}}